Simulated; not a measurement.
{"material": "amorphous Hf₀.₈Ti₀.₂O₂ on monolayer MoS₂", "family": "amorphous insulators on monolayer channels", "design": {"channel": "MoS2", "host": "Hf", "guest": "Ti", "share": 0.2, "nitrogen": 0}, "what": "one periodic stack of amorphous Hf₀.₈Ti₀.₂O₂ and monolayer MoS₂, with two interfaces", "formula": "Hf28Mo12Ti7H8O74S24", "method": "A stack is periodic, with one perfect trigonal prismatic sheet of 12 formula units between the two faces of a film of the insulator. The film was melted and quenched alone by the learned potential PET-MAD, with every mass set to 25 u, and four hydrogens on each face, which extra anions balance (two H₂O in an oxide). Restraints kept it within 21 Å, the anions apart, and each hydrogen on an anion near its face. That potential, with D3's dispersion, laid the sheet on the film and set the stack's height. Then r²SCAN+rVV10 relaxed its atoms for up to about eight steps at Γ, and r²SCAN at one other k-point lined up the sheet and the film's middle by the potentials at their atoms. The insulator's edges are medians over 6 cells of the glass alone, which PET-MAD quenched and r²SCAN relaxed. They are from PBE0 with 1/ε∞ of exact exchange, in one snapshot of PET-MAD's zero-point and 300 K vibrations. The sheet is cut from the 2H crystal, as r²SCAN+rVV10 relaxes that. Its edges are the free sheet's in HSE06, each moved as spin–orbit coupling moves r²SCAN's. The code is our DFT code, but for the crystal, the spin–orbit shifts and the glass's ε∞, which are VASP's.", "check_against_measurements": {"summary": "This method failed its check, against 20 barriers for holes by photoemission on MoS₂ and WS₂ of one or more layers. A change of insulator was 1.31 eV off (root mean square), where 0.5 was allowed and predicting no change gives 1.28. The values were 1.0 eV off, and the worst, one each of TiO₂ and ZnO, 2.5 eV. Three changes of channel on silica were 0.95 eV off, against 0.57. Six conduction edges by internal photoemission were from 0.4 eV too low to 1.4 eV too high. These figures are from before hydrogen was tethered to the anions in the melt. The channel's gap, which the barrier for electrons subtracts, is unchecked, as are the density, the permittivity and the bonds.", "properties": {}}, "caveats": ["The barriers rest on the dipoles of the film's faces, which the potential and the assumed amount of hydrogen set, and the standard errors leave that out. The potential feels no long-range field, and nothing keeps a film unpolarised. So a stack's barriers are for the film's middle, between faces whose own can differ by 2 eV. An insulator that is grown on a sheet may meet it quite differently, and its screening of the sheet's gap isn't included.", "A stack has a gap if r²SCAN gives it over 0.3 eV at its one k-point. The others are averaged in, and the mean is unsound if they are the majority.", "By our own rule, a cell is partly crystallised if its cations' strongest Bragg peak is over half a perfect crystal's. Glassy ones have 0.15 to 0.4 of it, and some lie between.", "The hybrid's gaps of these glasses can miss those of real films by about 2 eV either way. Silica's is 9.9 eV against a measured 8.9 (Afanas'ev and Stesmans, 2000).", "The quick quench leaves defects in some films, such as molecules of water, or silicon with under four anions."], "against_photoemission": "This very pair wasn't compared. In the check's HfO₂ on multilayer MoS₂, the barrier for holes is 0.19 eV above the median of 2 series of measurements (whose values span 0.2 eV). This design may miss by another amount.", "this_stack": {"electron_barrier_ev": 1.77, "hole_barrier_ev": 1.734, "r2scan_gap_at_one_k_point_ev": 2.124}, "mean_of_all_stacks": {"electron_barrier_ev": 1.716, "hole_barrier_ev": 1.788, "percent_with_a_gap": 100.0}, "partly_crystallised": false, "strongest_bragg_peak_of_the_cations": 0.308, "closest_pair_across_without_hydrogen": {"atoms": "S–O", "angstrom": 2.97}, "hydrogens_on_no_anion": 0, "quench_ps": 14.1, "structure_from_learned_potential": {"lattice_angstrom": [[11.0, 0.0, 0.0], [-5.5, 9.526, 0.0], [0.0, 0.0, 22.781]], "sites_fractional": [["Mo", 0.1413, 0.6537, 0.0548], ["S", 0.8078, 0.3205, 0.987], ["S", 0.8079, 0.3194, 0.1229], ["Mo", 0.3076, 0.9865, 0.0548], ["S", 0.9732, 0.6533, 0.9873], ["S", 0.9744, 0.6533, 0.1237], ["Mo", 0.1411, 0.1533, 0.0547], ["S", 0.8068, 0.8204, 0.9888], ["S", 0.8066, 0.8201, 0.1236], ["Mo", 0.308, 0.4867, 0.0546], ["S", 0.9743, 0.1531, 0.9868], ["S", 0.9756, 0.1541, 0.1233], ["Mo", 0.4732, 0.8187, 0.0541], ["S", 0.1415, 0.4872, 0.9865], ["S", 0.1419, 0.4872, 0.123], ["Mo", 0.4735, 0.3197, 0.0549], ["S", 0.1402, 0.9856, 0.9867], ["S", 0.1419, 0.9879, 0.1231], ["Mo", 0.639, 0.6527, 0.0552], ["S", 0.3074, 0.3198, 0.9865], ["S", 0.3071, 0.3202, 0.123], ["Mo", 0.8072, 0.9874, 0.0555], ["S", 0.4742, 0.6526, 0.9863], ["S", 0.4732, 0.6534, 0.123], ["Mo", 0.64, 0.1523, 0.0548], ["S", 0.3077, 0.8204, 0.9864], ["S", 0.3081, 0.8206, 0.1228], ["Mo", 0.8068, 0.4869, 0.0554], ["S", 0.4738, 0.1529, 0.9865], ["S", 0.474, 0.1531, 0.1232], ["Mo", 0.9745, 0.82, 0.0557], ["S", 0.6407, 0.487, 0.987], ["S", 0.6392, 0.4873, 0.1231], ["Mo", 0.9753, 0.32, 0.0549], ["S", 0.6411, 0.9865, 0.9863], ["S", 0.6375, 0.9841, 0.1222], ["Hf", 0.1674, 0.3898, 0.5603], ["Hf", 0.6935, 0.479, 0.4558], ["Ti", 0.8512, 0.759, 0.3179], ["Hf", 0.7969, 0.6983, 0.7043], ["O", 0.845, 0.8999, 0.2688], ["Hf", 0.9867, 0.2534, 0.4049], ["O", 0.4354, 0.3131, 0.6384], ["O", 0.8668, 0.9363, 0.5362], ["O", 0.8853, 0.5585, 0.4248], ["Ti", 0.2483, 0.7303, 0.8064], ["O", 0.1729, 0.9765, 0.477], ["O", 0.8611, 0.8055, 0.8559], ["O", 0.8534, 0.8652, 0.6497], ["O", 0.0575, 0.169, 0.5913], ["Ti", 0.2476, 0.6039, 0.4598], ["O", 0.694, 0.3948, 0.2433], ["O", 0.107, 0.2723, 0.3377], ["O", 0.0896, 0.9491, 0.5825], ["Hf", 0.5237, 0.5928, 0.5266], ["O", 0.0239, 0.712, 0.5367], ["O", 0.662, 0.6327, 0.5962], ["O", 0.3868, 0.6744, 0.4005], ["O", 0.7091, 0.8168, 0.3645], ["O", 0.1482, 0.022, 0.3242], ["O", 0.5735, 0.9855, 0.4356], ["O", 0.0881, 0.2744, 0.4856], ["O", 0.6894, 0.2731, 0.6254], ["O", 0.6339, 0.3643, 0.3678], ["O", 0.1493, 0.0517, 0.8295], ["O", 0.1702, 0.7303, 0.6257], ["O", 0.4157, 0.2284, 0.2775], ["O", 0.3658, 0.0304, 0.4001], ["Hf", 0.1493, 0.9133, 0.3904], ["O", 0.8981, 0.1775, 0.6726], ["O", 0.5636, 0.0493, 0.3264], ["O", 0.8018, 0.0984, 0.3678], ["O", 0.7011, 0.0442, 0.778], ["O", 0.1332, 0.5542, 0.765], ["O", 0.4148, 0.8113, 0.577], ["O", 0.2805, 0.2069, 0.5391], ["O", 0.7778, 0.6883, 0.4945], ["O", 0.1266, 0.4819, 0.6431], ["O", 0.7022, 0.7696, 0.7653], ["O", 0.3251, 0.5035, 0.4916], ["Hf", 0.7132, 0.1813, 0.7013], ["O", 0.5736, 0.5679, 0.4284], ["O", 0.5988, 0.795, 0.4967], ["O", 0.1038, 0.487, 0.4105], ["O", 0.369, 0.3456, 0.7783], ["O", 0.8706, 0.3529, 0.7352], ["O", 0.7686, 0.09, 0.2334], ["O", 0.6541, 0.9616, 0.6698], ["Hf", 0.5144, 0.6316, 0.3533], ["Hf", 0.0453, 0.346, 0.7171], ["Hf", 0.6983, 0.9698, 0.3032], ["O", 0.4488, 0.638, 0.7049], ["Ti", 0.5824, 0.4065, 0.2994], ["Hf", 0.7854, 0.8508, 0.4473], ["Hf", 0.2315, 0.8726, 0.5559], ["O", 0.3799, 0.822, 0.7067], ["O", 0.2125, 0.304, 0.684], ["O", 0.6982, 0.0614, 0.5544], ["O", 0.3244, 0.0224, 0.6229], ["O", 0.8681, 0.6115, 0.6358], ["O", 0.7915, 0.4506, 0.5399], ["Hf", 0.4128, 0.8727, 0.3775], ["O", 0.5434, 0.4153, 0.5261], ["Hf", 0.9963, 0.5499, 0.5893], ["O", 0.0632, 0.2375, 0.7826], ["O", 0.1472, 0.5563, 0.5334], ["Hf", 0.0526, 0.8433, 0.828], ["Ti", 0.196, 0.1873, 0.7742], ["Hf", 0.2578, 0.2319, 0.3349], ["O", 0.8269, 0.2474, 0.461], ["Hf", 0.0731, 0.0864, 0.5091], ["Hf", 0.8222, 0.0205, 0.6155], ["O", 0.5007, 0.7952, 0.3086], ["O", 0.4292, 0.7803, 0.8174], ["O", 0.6072, 0.2585, 0.465], ["O", 0.1878, 0.7607, 0.3635], ["O", 0.9565, 0.0436, 0.434], ["O", 0.2079, 0.0719, 0.7127], ["O", 0.6727, 0.607, 0.3041], ["O", 0.2289, 0.8749, 0.7771], ["Hf", 0.3409, 0.9872, 0.7067], ["Hf", 0.3233, 0.6736, 0.6411], ["O", 0.6344, 0.5001, 0.6994], ["Hf", 0.2279, 0.1485, 0.628], ["O", 0.9374, 0.6629, 0.2993], ["O", 0.13, 0.723, 0.8631], ["O", 0.9271, 0.808, 0.3927], ["Hf", 0.8855, 0.7668, 0.5717], ["Hf", 0.6811, 0.1952, 0.3896], ["O", 0.9388, 0.3341, 0.5688], ["O", 0.3694, 0.5281, 0.5978], ["Hf", 0.6411, 0.4284, 0.6104], ["O", 0.3096, 0.7954, 0.4734], ["Ti", 0.5252, 0.9276, 0.5147], ["O", 0.5231, 0.1276, 0.7311], ["O", 0.3035, 0.2361, 0.4168], ["O", 0.9463, 0.7391, 0.7579], ["Hf", 0.3914, 0.1667, 0.4749], ["O", 0.4295, 0.0315, 0.5235], ["Hf", 0.5613, 0.8404, 0.7467], ["Ti", 0.7715, 0.2612, 0.5353], ["O", 0.4186, 0.4385, 0.3157], ["Hf", 0.9893, 0.5536, 0.3606], ["Hf", 0.4245, 0.4425, 0.7021], ["O", 0.8729, 0.3468, 0.3512], ["H", 0.8995, 0.9458, 0.2344], ["H", 0.4231, 0.1458, 0.2711], ["H", 0.7863, 0.4751, 0.2372], ["H", 0.7581, 0.1708, 0.2278], ["H", 0.837, 0.8309, 0.8928], ["H", 0.7875, 0.0716, 0.7987], ["H", 0.0381, 0.54, 0.7676], ["H", 0.7558, 0.7859, 0.8041]]}, "structure_after_r2scan": {"lattice_angstrom": [[11.0, 0.0, 0.0], [-5.5, 9.526, 0.0], [0.0, 0.0, 22.781]], "sites_fractional": [["Mo", 0.0825, 0.5625, 0.049], ["S", 0.7486, 0.2289, 0.9801], ["S", 0.7488, 0.2312, 0.1164], ["Mo", 0.2495, 0.8953, 0.0485], ["S", 0.9163, 0.5629, 0.9799], ["S", 0.9151, 0.5627, 0.1171], ["Mo", 0.0823, 0.0625, 0.0478], ["S", 0.7472, 0.729, 0.9817], ["S", 0.7492, 0.7284, 0.1179], ["Mo", 0.2486, 0.3956, 0.049], ["S", 0.9143, 0.062, 0.9801], ["S", 0.9176, 0.0634, 0.1174], ["Mo", 0.4163, 0.729, 0.0499], ["S", 0.0824, 0.3961, 0.9803], ["S", 0.0818, 0.3955, 0.1176], ["Mo", 0.4151, 0.2286, 0.0482], ["S", 0.083, 0.8952, 0.9793], ["S", 0.0825, 0.8961, 0.1167], ["Mo", 0.581, 0.5613, 0.0493], ["S", 0.249, 0.2301, 0.9798], ["S", 0.2485, 0.228, 0.117], ["Mo", 0.749, 0.8964, 0.0498], ["S", 0.4153, 0.5626, 0.9808], ["S", 0.415, 0.5612, 0.1182], ["Mo", 0.5821, 0.0623, 0.049], ["S", 0.2512, 0.7282, 0.9812], ["S", 0.2488, 0.7293, 0.1179], ["Mo", 0.7485, 0.3966, 0.0482], ["S", 0.4159, 0.0617, 0.9798], ["S", 0.4153, 0.0624, 0.1173], ["Mo", 0.9158, 0.7291, 0.0485], ["S", 0.5815, 0.3962, 0.9797], ["S", 0.5807, 0.3941, 0.1169], ["Mo", 0.9156, 0.2292, 0.0488], ["S", 0.5824, 0.8952, 0.9809], ["S", 0.5826, 0.8966, 0.1183], ["Hf", 0.1885, 0.4142, 0.5635], ["Hf", 0.7148, 0.5084, 0.456], ["Ti", 0.8738, 0.7905, 0.3206], ["Hf", 0.8188, 0.7263, 0.7058], ["O", 0.8628, 0.928, 0.2704], ["Hf", 0.0065, 0.2814, 0.4065], ["O", 0.4552, 0.3386, 0.6395], ["O", 0.8815, 0.9597, 0.5372], ["O", 0.9081, 0.5894, 0.427], ["Ti", 0.2666, 0.7589, 0.8054], ["O", 0.1941, 0.0109, 0.4799], ["O", 0.8795, 0.8352, 0.8577], ["O", 0.8689, 0.8899, 0.6508], ["O", 0.0653, 0.1889, 0.5927], ["Ti", 0.2683, 0.6312, 0.4629], ["O", 0.7183, 0.4373, 0.2415], ["O", 0.1324, 0.3043, 0.341], ["O", 0.1058, 0.9761, 0.584], ["Hf", 0.542, 0.618, 0.5273], ["O", 0.0434, 0.7396, 0.5374], ["O", 0.6809, 0.6554, 0.5963], ["O", 0.409, 0.7038, 0.4043], ["O", 0.7246, 0.847, 0.3666], ["O", 0.1698, 0.0518, 0.3279], ["O", 0.5951, 0.0131, 0.4377], ["O", 0.1069, 0.3026, 0.4878], ["O", 0.7125, 0.3027, 0.6279], ["O", 0.6618, 0.399, 0.3678], ["O", 0.176, 0.0798, 0.8372], ["O", 0.188, 0.7603, 0.6273], ["O", 0.4419, 0.2526, 0.2823], ["O", 0.3854, 0.0586, 0.4033], ["Hf", 0.1717, 0.9439, 0.394], ["O", 0.9149, 0.2057, 0.6731], ["O", 0.5808, 0.0768, 0.3283], ["O", 0.8227, 0.1299, 0.3657], ["O", 0.7059, 0.0679, 0.7807], ["O", 0.1522, 0.5765, 0.7674], ["O", 0.4336, 0.8465, 0.5806], ["O", 0.2933, 0.242, 0.5424], ["O", 0.795, 0.7141, 0.4955], ["O", 0.1422, 0.5115, 0.6456], ["O", 0.7181, 0.7939, 0.766], ["O", 0.3432, 0.5271, 0.4935], ["Hf", 0.7305, 0.2066, 0.7037], ["O", 0.5927, 0.597, 0.4297], ["O", 0.6142, 0.821, 0.5007], ["O", 0.1226, 0.5155, 0.4144], ["O", 0.3889, 0.3731, 0.7771], ["O", 0.888, 0.374, 0.7397], ["O", 0.765, 0.0933, 0.228], ["O", 0.6729, 0.9896, 0.6738], ["Hf", 0.5329, 0.6599, 0.3546], ["Hf", 0.0633, 0.3706, 0.7176], ["Hf", 0.7124, 0.9947, 0.3039], ["O", 0.4639, 0.6646, 0.7062], ["Ti", 0.6051, 0.4377, 0.2998], ["Hf", 0.8005, 0.8774, 0.4489], ["Hf", 0.2501, 0.9021, 0.5576], ["O", 0.3942, 0.848, 0.7094], ["O", 0.2334, 0.3417, 0.6759], ["O", 0.7173, 0.0901, 0.5563], ["O", 0.3402, 0.0515, 0.6246], ["O", 0.8898, 0.6408, 0.6375], ["O", 0.8094, 0.4773, 0.5411], ["Hf", 0.4315, 0.9008, 0.3808], ["O", 0.5586, 0.436, 0.5258], ["Hf", 0.0166, 0.5788, 0.5906], ["O", 0.0891, 0.2618, 0.7808], ["O", 0.1759, 0.5884, 0.5384], ["Hf", 0.0715, 0.8701, 0.8323], ["Ti", 0.2197, 0.2101, 0.7806], ["Hf", 0.2818, 0.2615, 0.3368], ["O", 0.845, 0.2729, 0.4623], ["Hf", 0.0865, 0.1128, 0.5108], ["Hf", 0.8403, 0.0466, 0.6168], ["O", 0.5154, 0.8197, 0.3104], ["O", 0.4463, 0.8089, 0.8194], ["O", 0.6271, 0.2878, 0.4644], ["O", 0.208, 0.7898, 0.3672], ["O", 0.9693, 0.0722, 0.4361], ["O", 0.2258, 0.1039, 0.7158], ["O", 0.6951, 0.6378, 0.3084], ["O", 0.2471, 0.9063, 0.7797], ["Hf", 0.3572, 0.0146, 0.7081], ["Hf", 0.3396, 0.7013, 0.6421], ["O", 0.6531, 0.5293, 0.6998], ["Hf", 0.2436, 0.1767, 0.6295], ["O", 0.9621, 0.6974, 0.3023], ["O", 0.1467, 0.7463, 0.863], ["O", 0.9461, 0.84, 0.3957], ["Hf", 0.9032, 0.7925, 0.5727], ["Hf", 0.7016, 0.2242, 0.3903], ["O", 0.9612, 0.3649, 0.5688], ["O", 0.393, 0.5621, 0.599], ["Hf", 0.6588, 0.4531, 0.6122], ["O", 0.3308, 0.8252, 0.4761], ["Ti", 0.5434, 0.957, 0.5172], ["O", 0.538, 0.159, 0.7304], ["O", 0.3307, 0.2696, 0.4182], ["O", 0.9685, 0.7739, 0.76], ["Hf", 0.4142, 0.2049, 0.4797], ["O", 0.4494, 0.0641, 0.5253], ["Hf", 0.5763, 0.8638, 0.7482], ["Ti", 0.7931, 0.291, 0.5362], ["O", 0.4415, 0.4675, 0.3153], ["Hf", 0.0114, 0.5831, 0.3631], ["Hf", 0.443, 0.4707, 0.7012], ["O", 0.8955, 0.3772, 0.3535], ["H", 0.9161, 0.9747, 0.2357], ["H", 0.4557, 0.1721, 0.2835], ["H", 0.8116, 0.5156, 0.2349], ["H", 0.7578, 0.1753, 0.2199], ["H", 0.8455, 0.8529, 0.8936], ["H", 0.705, 0.1007, 0.8198], ["H", 0.0559, 0.5528, 0.7766], ["H", 0.7733, 0.8163, 0.804]]}, "definitions": "The barrier for holes is the channel's valence edge less the insulator's, and that for electrons is the insulator's conduction edge less the channel's. By our own rule, the glass's valence edge passes over one filled level for every 20 anions, which in oxides usually puts it 0.2 to 0.7 eV under the highest, and with nitrogen can put it further. Its conduction edge passes over up to as many empty levels that are spread over fewer than ten atoms.", "run_times": ["r²SCAN and HSE06 on the channel in our DFT code, 2 runs (3 to 12 atoms): 8 to 30 s each on 16 vCPUs (AMD EPYC, Intel Xeon).", "melt, quench and vibrations of the glass with PET-MAD, 6 runs (105 atoms): 1,038 to 2,885 s each on 4 vCPUs (AMD EPYC, Intel Xeon).", "r²SCAN relaxation of the glass in our DFT code, 6 runs (105 atoms): 262 to 854 s each on 16 vCPUs (AMD EPYC, Intel Xeon).", "levels of the glass in our DFT code, once with HSE06 and twice with dielectric-dependent PBE0, 6 runs (105 atoms): 416 to 771 s each on 16 vCPUs (AMD EPYC, Intel Xeon).", "melt and quench of the film with PET-MAD, 16 runs (117 atoms): 1,261 to 2,644 s each on 4 vCPUs (AMD EPYC).", "relaxation of the sheet on the film with PET-MAD and D3, 16 runs (153 atoms): 411 to 846 s each on 4 vCPUs (AMD EPYC).", "r²SCAN+rVV10 relaxation of the stack in our DFT code, 16 runs (153 atoms): 72 to 217 s each on 16 vCPUs (AMD EPYC, Intel Xeon)."]}